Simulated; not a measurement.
{"step": "CHC* + O* → C2* + OH*", "face": "Ru(10-11)", "about": "Part of a network of reactions for the thermal atomic layer deposition of Ru on itself. The slab was cut from the crystal at rev-vdW-DF2's lattice (a = 2.711, c = 4.276 Å), and is 6.5 Å thick, with its lowest 50% of atoms held. In rev-vdW-DF2 its surface energy is 10% above that of the lowest face that was tried, (0001). In rev-vdW-DF2's tests of this slab with Cl, CO and an adatom, a finer k-mesh than the energies' moved an energy of adsorption by up to 0.02 eV (1.0%), a wider cell (where the site was the same) by 0.008 eV (0.4%), and more held layers by 0.09 eV (4.8%), where the percentages are of those energies' mean size.", "method": "Plane-wave PAW DFT in our DFT code. rev-vdW-DF2 made the structures and vibrations, from starts that learned potentials proposed, and r²SCAN+rVV10, optB88-vdW and RPBE are single points on those structures. optB88-vdW is close kin to rev-vdW-DF2, so their agreement shows little, and RPBE has no dispersion, so it binds large fragments too weakly. A star marks what is adsorbed. Each fragment is alone in its cell on a clean face, where a film that grows is crowded and rough. Energies are electronic, with no zero-point energy unless they say so. The slab is Ru56, with its lowest 28 atoms held, in a cell of 0.93 nm² by 22.5 Å, with a dipole correction. Its k-mesh is 2×2 shifted for structures and 3×3 for energies, which are extrapolated from a Gaussian smearing of 0.2 eV. Each energy had a search for lower electronic states. rev-vdW-DF2's also tested for a magnet, and the other methods have spin only where it found one. Wavenumbers are with the slab held still, so by the reduced mass the stretch of a bond to one of its atoms is too low, by up to about half where that atom is much the lighter. Reactants and products are each at their lowest found, and apart, from runs that aren't among those timed here. Atoms count as bonded within 1.22 times the sum of their covalent radii plus 0.1 Å, and hollows of different stacking aren't told apart.", "search": "The learned potential PET-MAD began 18 scans and 40 guesses with the bonds half made, and refined the lowest, which it also tried at 24 other places. Another learned potential climbed from 32 copies of the lowest tops. DFT tried 2 of the lowest paths, and a lower one may exist. Moves between sites and conformers are taken to be faster than the step. One calculator jumped between all these structures, which is the likely cause of any warning on its trajectory's energy.", "known_errors": ["Against 15 barriers of small molecules on Ru, Rh, Ir and NiAl, derived from measurements (three are those of functionals that match molecular beams, one of them RPBE), the mean absolute error was 0.41 eV (46% of the mean size) in rev-vdW-DF2, 0.50 (55%) in r²SCAN+rVV10, 0.35 (39%) in optB88-vdW and 0.16 (18%) in RPBE. On average rev-vdW-DF2 put the 7 from the gas 0.56 eV (77%) too low, the 5 splittings on the surface 0.29 eV (31%) too low and the 3 recombinations 0.28 eV (22%) too high. In rev-vdW-DF2, 29 differences between them of over 0.2 eV (0.87 on average) were 58% off, and 86% had the right sign. So rev-vdW-DF2 missed our pass mark (0.2 eV and 25%, with differences under 50% off and 85% right in sign). RPBE met it. Trends between faces are barely tested. No measured case had a halogen, a precursor or a large ligand, or was on Mo or a silicide.", "A random 162 steps were searched again on PET-MAD alone, about three times as hard and from another seed. In rev-vdW-DF2 its top was over 0.1 eV lower (about 14% of a typical barrier) in 24, and that much higher in 11. Only 10 of the lower ones were converged saddles that lead to the products, and those were at most 0.5 eV lower.", "As a test of the program alone, VASP made r²SCAN+rVV10 single points on the same structures for 1099 steps of smaller fragments without spin. Its barriers differed from our DFT code's by a mean 0.004 eV (0.6% of their mean size), and by at most 0.03."], "outcome": "The top is a saddle that was converged on DFT's forces, with a negative curvature along its mode. DFT relaxations from its two sides gave the structures before and after it. Those could stop at 0.05 eV/Å, so either may be a shelf and no true minimum.", "top_above_the_reactants_eV": {"rev-vdW-DF2": 1.59, "r²SCAN+rVV10": 1.67, "optB88-vdW": 1.55, "RPBE": 1.63, "range": "0.12 eV, 7% of their mean size (0.12 eV without RPBE)"}, "reaction_energy_eV": {"rev-vdW-DF2": 1.0, "r²SCAN+rVV10": 0.91, "optB88-vdW": 1.02, "RPBE": 1.09, "range": "0.18 eV, 18% of their mean size (0.11 eV without RPBE)", "signs": "agree"}, "rates": {"about": "By transition-state theory, at kT/h over the highest in free energy of the top and the two sides, with no tunnelling, diffusion or count of equivalent paths. Where two fragments meet, a constant is per site, and is to be multiplied by both coverages. The adsorbate's atoms vibrate harmonically on a rigid slab, with imaginary modes and those under 50 cm⁻¹ raised to that, which understates the entropy of what is loosely bound.", "°C": [200, 300, 400], "forward": {"rev-vdW-DF2_zero_point_change_to_the_top_eV": -0.12, "rev-vdW-DF2_prefactor_over_the_top_at_300_°C_per_s": "6.5e+12", "log10_rate_constant_per_s": {"rev-vdW-DF2": [-2.8, -0.1, 1.9], "r²SCAN+rVV10": [-3.7, -0.8, 1.3], "optB88-vdW": [-2.4, 0.3, 2.2], "RPBE": [-3.3, -0.5, 1.5], "range": [1.3, 1.1, 0.9], "range_without_RPBE": [1.3, 1.1, 0.9]}}, "backward": {"rev-vdW-DF2_zero_point_change_to_the_top_eV": -0.11, "rev-vdW-DF2_prefactor_over_the_top_at_300_°C_per_s": "3.8e+12", "log10_rate_constant_per_s": {"rev-vdW-DF2": [7.5, 8.4, 9.0], "r²SCAN+rVV10": [5.7, 6.9, 7.8], "optB88-vdW": [8.1, 8.9, 9.4], "RPBE": [8.0, 8.8, 9.3], "range": [2.4, 2.0, 1.6], "range_without_RPBE": [2.4, 2.0, 1.6]}}}, "in_rev-vdW-DF2": {"apart": {"CHC*": "C to 4 Ru; C to 2 Ru", "O*": "O to 3 Ru", "C2*": "C to 4 Ru; C to 3 Ru", "OH*": "O to 3 Ru"}, "along_the_path": {"before": {"eV_against_the_top_on_the_structures_mesh": -1.05, "parting_C2–H3_Å": 1.09, "forming_H3–O4_Å": 3.07, "bonded": "C to 4 Ru; C to 2 Ru; O to 2 Ru"}, "top": {"eV_against_the_top_on_the_structures_mesh": 0.0, "parting_C2–H3_Å": 1.35, "forming_H3–O4_Å": 1.27, "bonded": "C to 4 Ru; C to 2 Ru; O to 2 Ru"}, "after": {"eV_against_the_top_on_the_structures_mesh": -0.33, "parting_C2–H3_Å": 2.04, "forming_H3–O4_Å": 0.99, "bonded": "C to 4 Ru; C to 2 Ru; O to 2 Ru"}}, "at_the_top": {"bonds_to_the_slab_Å": {"C1–Ru(s)": [2.11, 2.12, 2.27, 2.29], "C2–Ru(s)": [2.09, 2.09], "O4–Ru(s)": [1.99, 1.99]}, "own_bonds_Å": {"C1–C2": 1.36, "C2–H3": 1.35}, "bader_charge_e": -1.4, "bader_charges_e": {"C1": -0.47, "C2": -0.49, "H3": 0.47, "O4": -0.91}, "work_function_eV": {"clean": 5.2, "with_it": 5.41}, "d_band_centre_of_the_bonded_atoms_when_clean_eV": -1.38, "largest_move_of_a_slab_atom_Å": 0.13, "wavenumbers_cm-1": "1441i 248 321 338 355 388 424 487 565 1068 1192 1391", "structure_Å": "C1 0.00 0.00 0.95; C2 0.08 1.28 1.41; H3 0.09 2.60 1.70; O4 0.05 3.84 1.40; Ru(s) 1.24 -1.25 -0.22; Ru(s) 1.30 1.44 -0.27; Ru(s) -1.41 -1.30 0.07; Ru(s) -1.49 1.44 0.04; Ru(s) 1.25 4.17 -0.16; Ru(s) -1.43 4.18 0.11"}}, "run_times": ["a search for a fragment's poses with the learned potential PET-MAD (59 atoms): 87 s on 16 vCPUs (AMD EPYC).", "a search for a step's saddles with the learned potential PET-MAD (60 atoms): 518 s on 16 vCPUs (AMD EPYC).", "rev-vdW-DF2 search for a saddle and its ends in our DFT code, with the learned potential PET-MAD choosing the steps (60 atoms): 332 s on 16 vCPUs (AMD EPYC).", "rev-vdW-DF2 relaxation of a slab in our DFT code (56 atoms): 27 s on 16 vCPUs (AMD EPYC).", "rev-vdW-DF2 single point on a slab in our DFT code, with a search for lower electronic states, 3 runs (56 to 60 atoms): 19 to 436 s each on 16 vCPUs (AMD EPYC, Intel Xeon).", "r²SCAN+rVV10 single point on a slab in our DFT code, with a search for lower electronic states, 2 runs (56 to 60 atoms): 118 to 134 s each on 16 vCPUs (AMD EPYC).", "optB88-vdW single point on a slab in our DFT code, with a search for lower electronic states, 2 runs (56 to 60 atoms): 38 to 45 s each on 16 vCPUs (AMD EPYC).", "RPBE single point on a slab in our DFT code, with a search for lower electronic states, 2 runs (56 to 60 atoms): 35 to 65 s each on 16 vCPUs (AMD EPYC, Intel Xeon).", "searches for saddles and their ends with a learned potential, and not DFT (60 atoms): 30 s on one shared H100.", "rev-vdW-DF2 force constants of an adsorbate by finite differences in our DFT code (60 atoms): 961 s on 16 vCPUs (Intel Xeon)."]}